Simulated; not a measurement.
{"formula": "Sc2Se", "space_group": "Pnma", "property": "band gap", "method": {"name": "HSE06, without phonons or spin–orbit coupling", "program": "dft", "known_error": "In our tests HSE06 closed several narrow gaps, of up to 0.3 eV, and an optical one of 0.75 eV. A zero can also be false where the real crystal has a lower symmetry."}, "notes": ["The calculation keeps the crystal's symmetry, so it could miss a gap that needs orbitals or charges to order, or atoms to pair."], "caution": "Some of these results are doubtful; see the notes after them.", "structure": {"cell": {"a": 7.28, "b": 3.571, "c": 9.453}, "sites": [["Sc", "4c", 0.0106, 0.25, 0.174], ["Sc", "4c", 0.3365, 0.25, 0.9484], ["Se", "4c", 0.1934, 0.25, 0.6707]], "relaxed_in": "r²SCAN", "starting_structure": "a calculated one from the Alexandria database"}, "values": {"band_gap_eV": 0.0}, "ground_state": {"method": "r²SCAN", "program": "dft", "energy_above_hull_meV_per_atom": 89, "band_gap_eV": 0.0, "magnetic_order": "ferromagnetic", "kind_of_order_is_decided_in_this_method": false}, "notes_on_the_results": {"notes": ["HSE06 loses the moments that r²SCAN has, so its result is for a state without any.", "The remaining notes are on the crystal's structure and ground state.", "Another structure of this formula, one built by analogy with a form of Sc₂Te, in space group Pnma too but with its atoms arranged differently, lies 63 meV per atom below the crystal.", "The magnetic order is undecided, since the lowest states are too close to rank with confidence. DFT often gives a metal weak moments that the real one lacks, so this one's may not be real."]}, "run_times": {"this_property": ["HSE06 single point with band energies (12 atoms, 72 k-points, bands at 13 k-points, spin-polarised): 2.6 min on 16 vCPUs (AMD EPYC)."]}}